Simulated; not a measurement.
{"material": "amorphous SiO₂/largely crystalline HfO₂ with an oxide layer of Gd, at 10.9×10¹⁴ cations/cm²", "family": "thinner and thicker dipole layers between amorphous silica and largely crystalline hafnia", "design": {"dopant": "Gd", "codopant": null, "share": 50, "cations": 12}, "added_cations_1e14_per_cm2": {"Gd": 10.88}, "method": "Learned potentials made this structure. NEP89 quenched the two films, and PET-MAD relaxed them, and then, with every mass set to 25 u, melted the middle of the stack at 5000 K, held it at 3200 K for 4.5 ps, cooled it to 1400 K in 9 ps and then to 100 K, and relaxed it. r²SCAN in VASP at 420 eV (PAW, Γ point, dipole correction) then relaxed it for up to 12 steps, towards 0.12 eV/Å. Atoms tagged 0 stayed where the potentials put them, and those tagged 2 moved as one body. A threshold shift is the vacuum step of a blank, which is the same stack with a layer of HfO₂, less this stack's. The learned potential is poor for open 4f shells, so it melted Y in place of Gd, and only the DFT relaxation tells the two apart. There Gd is trivalent, with its 4f electrons held in the core, so their levels are left out of the gap. Our DFT code has no PAW file of Eu, Gd or Yb with 4f in the core, so VASP calculated these cells. The undoped ones are our DFT code's. The blank's layer has as many cations as this one. What HSE06 adds to the blank is taken from a blank with eight. No cell was tested for whether bonds still join the silica to the hafnia.", "check_against_measurements": "At this dose the method failed its check. With La, Al and Y, mean shifts from the blank were 0.37 V off, where predicting no shift gives 0.29, though the three came out in the measured order. From the stack with no layer, which wasn't the check's zero, they were 0.20 V off. The measured values were interpolated or scaled from other doses, and the other elements and quantities are unchecked at this one. Measured with Gd alone, in other stacks: about −0.35 V from a cap of unknown dose, though +0.11 V without the gate's silicon overlayer (Caraveo-Frescas et al., Applied Physics Letters, 2012).", "limits": "There is no silicon channel, gate metal or fixed charge, and the layer was put at the interface by hand. The potentials have no explicit long-range electrostatics. PET-MAD's energies favour large dipoles more than r²SCAN's do, so it probably exaggerates differences between layers. The slab's free faces can set its gap. The melt's height is fixed by an assumed volume for each oxide, which the added thickness mostly repeats.", "note": "This is one small glass. Its step scatters from glass to glass by 0.6 to 1.2 V, depending on the layer, so only the mean of many is a prediction. A state's shares are of its weight inside VASP's PAW spheres, and another division would give other shares.", "zero_of_the_shifts": "The blank only adds HfO₂ to HfO₂, which should shift nothing, yet its vacuum step lies 0.41 ± 0.05 V from that of the stack with no layer, for an unknown cause. So the zero of these shifts is unsure by about that much, and those from the blank were mostly more negative than the measured ones.", "threshold_shift_of_all_cells_V": {"mean": -0.701, "standard_error": 0.078, "cells": 128, "mean_from_the_stack_with_no_layer": -0.291}, "r2SCAN": {"vacuum_step_hafnia_less_silica_eV": -0.053, "slab_gap_eV": 3.212, "highest_filled_state_shares": {"O": 0.9, "Si": 0.0, "Hf": 0.06, "Gd": 0.04}, "lowest_empty_state_shares": {"O": 0.24, "Si": 0.09, "Hf": 0.0, "Gd": 0.68}, "threshold_shift_V": -1.802, "largest_force_left_eV_per_angstrom": 0.136, "dopants": {"Gd": {"effective_coordination_number": 5.2, "oxygen_bond_angstrom": 2.283, "share_of_its_oxygens_on_Si": 0.49, "share_of_its_oxygens_on_Hf": 0.51}}, "Si_O_Si_bridges": 38, "oxygens_on_one_Si": 20, "O_O_bonds": 0}, "structure_from_the_learned_potentials": {"cell_angstrom": [10.5, 10.5, 31.0], "elements": "O O Si O O Si O Si Si O O O Si O O O O O O O O O O Si O O O O O Si Si O Si Si O O O O Si O O O O Si Si O Si Si Si O O Si Si O Si O O O Si O O O Si O Si O O Si O O O Si O O Hf O O O Hf O Hf O O O O O O Hf O O Hf O O O O O Hf O Hf O Hf O Hf O Hf Hf O Hf Hf Hf O Hf O O Hf O O Hf O Hf O Hf O O O O O O O O Hf Hf O Hf O O O O Hf O Hf O O O O O Gd O O O Gd O Gd Gd O Gd O Gd O O Gd Gd O Gd O O O Gd Gd O O Gd O O", "tags": "101110010000011110111100011001100101111000100010100000101101001000011010121221211211122112111121122211222212222121212122112212211112111222211212111111111111111111111111111111", "positions_angstrom": [[6.296, 6.772, 10.905], [4.267, 9.809, 8.915], [3.509, 9.476, 17.212], [4.714, 2.019, 13.309], [2.781, 3.173, 12.31], [1.011, 0.326, 6.868], [6.202, 9.382, 6.994], [8.875, 8.244, 13.131], [4.406, 6.244, 7.336], [1.91, 1.123, 5.766], [3.037, 5.492, 7.727], [6.726, 3.792, 5.307], [10.164, 8.204, 6.755], [1.279, 6.671, 9.912], [6.774, 1.552, 11.206], [1.964, 7.532, 12.63], [2.788, 9.916, 13.173], [7.624, 4.59, 7.725], [2.116, 9.37, 10.602], [9.629, 9.656, 13.338], [3.718, 5.831, 11.031], [3.017, 1.26, 10.172], [8.337, 10.475, 7.985], [10.288, 6.881, 9.296], [7.386, 8.302, 9.033], [2.018, 4.159, 9.607], [7.937, 8.624, 11.767], [5.408, 3.419, 7.588], [9.9, 5.67, 8.29], [2.753, 8.805, 12.007], [4.898, 6.867, 11.788], [10.489, 1.35, 7.573], [3.357, 1.663, 6.293], [2.164, 5.523, 10.644], [8.288, 2.269, 6.653], [3.862, 4.109, 14.725], [1.177, 5.195, 11.963], [6.232, 4.143, 18.332], [7.614, 7.643, 10.509], [9.252, 4.658, 5.803], [2.946, 2.609, 7.574], [0.332, 9.541, 6.142], [8.031, 7.709, 14.355], [2.288, 4.052, 7.902], [7.985, 3.82, 6.335], [8.599, 2.178, 9.289], [7.72, 2.685, 10.556], [4.647, 9.438, 7.374], [2.799, 10.325, 9.47], [0.233, 6.815, 6.12], [1.908, 10.267, 8.092], [6.268, 4.406, 8.578], [8.918, 1.454, 7.891], [4.84, 5.424, 5.97], [7.147, 0.889, 15.368], [10.433, 8.205, 8.369], [3.256, 8.073, 17.943], [6.499, 3.754, 10.045], [7.622, 9.087, 7.648], [9.017, 6.83, 10.282], [4.16, 0.255, 6.521], [5.475, 5.844, 8.545], [3.365, 2.906, 13.833], [4.175, 7.852, 7.127], [10.364, 5.351, 6.758], [8.543, 8.26, 6.595], [1.026, 4.237, 6.901], [0.835, 6.448, 13.113], [4.248, 8.351, 11.562], [4.233, 2.712, 5.377], [8.859, 3.087, 11.597], [5.255, 3.833, 5.992], [0.02, 9.425, 20.303], [6.722, 0.705, 25.633], [1.61, 2.342, 21.573], [6.726, 4.205, 25.643], [1.471, 0.703, 25.634], [5.515, 9.49, 20.042], [2.767, 9.446, 25.265], [0.264, 7.589, 22.043], [1.686, 5.95, 21.564], [9.492, 2.453, 23.874], [5.541, 0.672, 22.038], [5.574, 7.701, 22.023], [6.985, 7.954, 17.526], [9.164, 7.705, 25.686], [6.77, 5.952, 23.681], [6.892, 2.296, 21.478], [0.692, 4.161, 22.037], [6.767, 9.455, 23.676], [6.901, 9.491, 21.518], [2.813, 0.7, 21.964], [8.143, 1.928, 14.679], [8.418, 2.632, 20.228], [6.772, 2.462, 23.679], [5.681, 6.178, 19.727], [6.774, 6.151, 21.445], [1.519, 5.949, 23.681], [2.769, 2.449, 25.267], [6.723, 7.706, 25.635], [9.676, 7.553, 20.221], [6.018, 4.213, 21.795], [8.019, 9.452, 25.26], [4.239, 9.448, 23.874], [0.105, 0.703, 24.16], [8.02, 2.451, 25.264], [8.094, 0.597, 21.711], [8.02, 5.952, 25.266], [2.768, 5.947, 25.269], [0.104, 7.702, 24.16], [3.912, 7.699, 25.691], [9.558, 0.804, 20.142], [3.917, 4.197, 25.693], [0.502, 2.391, 19.878], [5.353, 7.699, 24.164], [3.064, 2.451, 20.09], [4.242, 5.95, 23.881], [9.516, 9.568, 17.4], [1.471, 7.699, 25.636], [0.108, 4.202, 24.164], [2.534, 10.194, 16.148], [1.601, 9.429, 21.586], [9.164, 0.7, 25.685], [9.491, 9.453, 23.868], [8.873, 5.288, 17.459], [3.912, 0.694, 25.687], [1.522, 2.459, 23.68], [8.268, 5.843, 20.037], [9.892, 7.744, 18.208], [2.815, 9.622, 20.059], [4.629, 3.991, 19.551], [5.358, 4.202, 24.168], [5.583, 2.139, 19.969], [4.127, 0.621, 20.39], [10.409, 0.671, 18.138], [4.244, 2.452, 23.88], [1.518, 9.45, 23.677], [9.167, 4.2, 25.687], [5.353, 0.7, 24.161], [3.699, 3.612, 17.846], [7.094, 5.996, 18.005], [1.475, 4.202, 25.642], [4.073, 0.237, 18.184], [9.492, 5.952, 23.877], [5.819, 1.52, 16.098], [4.872, 9.218, 16.22], [4.306, 0.266, 14.658], [7.902, 0.02, 16.534], [2.72, 7.695, 21.708], [8.064, 7.867, 21.47], [8.429, 0.944, 12.831], [0.832, 5.958, 14.616], [6.301, 9.985, 17.983], [1.835, 2.359, 18.023], [9.928, 7.088, 12.684], [0.23, 6.111, 16.737], [3.27, 5.291, 20.52], [9.727, 4.226, 19.29], [0.773, 4.145, 17.663], [2.532, 1.812, 14.702], [0.691, 2.891, 11.64], [6.115, 7.547, 15.154], [8.127, 10.018, 19.324], [4.025, 7.676, 19.987], [0.134, 1.489, 12.958], [5.171, 6.686, 13.331], [6.579, 10.402, 14.181], [4.575, 2.291, 11.215], [0.974, 10.496, 14.441], [0.479, 6.014, 19.963], [0.027, 9.134, 15.861], [5.271, 3.729, 16.32], [0.274, 0.819, 21.97], [6.15, 5.716, 16.24]]}, "structure_after_r2SCAN": {"cell_angstrom": [10.5, 10.5, 31.0], "elements": "O O Si O O Si O Si Si O O O Si O O O O O O O O O O Si O O O O O Si Si O Si Si O O O O Si O O O O Si Si O Si Si Si O O Si Si O Si O O O Si O O O Si O Si O O Si O O O Si O O Hf O O O Hf O Hf O O O O O O Hf O O Hf O O O O O Hf O Hf O Hf O Hf O Hf Hf O Hf Hf Hf O Hf O O Hf O O Hf O Hf O Hf O O O O O O O O Hf Hf O Hf O O O O Hf O Hf O O O O O Gd O O O Gd O Gd Gd O Gd O Gd O O Gd Gd O Gd O O O Gd Gd O O Gd O O", "tags": "101110010000011110111100011001100101111000100010100000101101001000011010121221211211122112111121122211222212222121212122112212211112111222211212111111111111111111111111111111", "positions_angstrom": [[6.322, 6.695, 10.848], [4.267, 9.809, 8.915], [3.649, 8.848, 16.988], [4.762, 1.912, 13.501], [2.75, 3.01, 12.562], [1.011, 0.326, 6.868], [6.202, 9.382, 6.994], [8.837, 8.045, 13.138], [4.406, 6.244, 7.336], [1.91, 1.123, 5.766], [3.037, 5.492, 7.727], [6.726, 3.792, 5.307], [10.164, 8.204, 6.755], [1.285, 6.638, 9.87], [6.749, 1.562, 11.198], [1.943, 7.376, 12.563], [2.803, 9.773, 13.099], [7.624, 4.59, 7.725], [2.178, 9.238, 10.551], [9.598, 9.437, 13.414], [3.716, 5.69, 10.863], [2.971, 1.222, 10.24], [8.337, 10.475, 7.985], [10.288, 6.881, 9.296], [7.386, 8.302, 9.033], [1.995, 4.097, 9.561], [7.987, 8.559, 11.735], [5.408, 3.419, 7.588], [9.9, 5.67, 8.29], [2.762, 8.637, 11.964], [4.898, 6.638, 11.686], [10.489, 1.35, 7.573], [3.357, 1.663, 6.293], [2.133, 5.454, 10.576], [8.288, 2.269, 6.653], [3.906, 3.917, 14.963], [1.176, 5.064, 11.862], [6.589, 3.395, 18.108], [7.617, 7.599, 10.486], [9.252, 4.658, 5.803], [2.946, 2.609, 7.574], [0.332, 9.541, 6.142], [7.841, 7.442, 14.199], [2.288, 4.052, 7.902], [7.985, 3.82, 6.335], [8.599, 2.178, 9.289], [7.734, 2.684, 10.577], [4.647, 9.438, 7.374], [2.796, 10.299, 9.483], [0.233, 6.815, 6.12], [1.908, 10.267, 8.092], [6.268, 4.406, 8.578], [8.918, 1.454, 7.891], [4.84, 5.424, 5.97], [7.376, 0.276, 15.226], [10.433, 8.205, 8.369], [3.344, 7.389, 17.585], [6.539, 3.77, 10.04], [7.622, 9.087, 7.648], [9.023, 6.795, 10.27], [4.16, 0.255, 6.521], [5.475, 5.844, 8.545], [3.364, 2.733, 14.073], [4.175, 7.852, 7.127], [10.364, 5.351, 6.758], [8.543, 8.26, 6.595], [1.026, 4.237, 6.901], [0.85, 6.25, 13.077], [4.275, 8.15, 11.614], [4.233, 2.712, 5.377], [8.908, 3.011, 11.606], [5.255, 3.833, 5.992], [0.323, 8.638, 19.973], [7.014, -0.111, 25.332], [1.903, 1.525, 21.293], [7.017, 3.388, 25.342], [1.763, -0.113, 25.333], [5.782, 8.716, 19.8], [3.058, 8.629, 24.964], [0.535, 6.782, 21.746], [1.975, 5.168, 21.251], [9.784, 1.636, 23.573], [5.828, -0.12, 21.777], [5.872, 6.886, 21.751], [6.9, 7.123, 17.39], [9.456, 6.888, 25.385], [7.062, 5.135, 23.38], [7.213, 1.467, 21.191], [0.964, 3.364, 21.683], [7.059, 8.638, 23.375], [7.136, 8.671, 21.282], [3.078, -0.124, 21.709], [8.353, 1.448, 14.723], [8.776, 1.834, 20.017], [7.063, 1.645, 23.378], [5.995, 5.34, 19.5], [7.079, 5.344, 21.174], [1.811, 5.133, 23.38], [3.061, 1.632, 24.966], [7.015, 6.89, 25.334], [9.954, 6.786, 19.94], [6.294, 3.386, 21.486], [8.31, 8.635, 24.959], [4.531, 8.631, 23.573], [0.397, -0.114, 23.859], [8.311, 1.634, 24.963], [8.366, -0.256, 21.358], [8.311, 5.135, 24.966], [3.06, 5.13, 24.968], [0.396, 6.885, 23.86], [4.204, 6.882, 25.391], [9.856, 0.005, 19.836], [4.209, 3.381, 25.392], [0.882, 1.482, 19.57], [5.645, 6.883, 23.863], [3.461, 1.724, 19.979], [4.533, 5.133, 23.58], [9.746, 8.838, 17.107], [1.763, 6.882, 25.336], [0.4, 3.386, 23.863], [2.683, 9.785, 16.076], [1.879, 8.637, 21.292], [9.456, -0.117, 25.384], [9.782, 8.637, 23.567], [9.269, 4.53, 17.272], [4.204, -0.123, 25.386], [1.813, 1.642, 23.379], [8.603, 5.035, 19.823], [10.008, 7.012, 17.928], [3.109, 8.844, 19.797], [4.985, 3.204, 19.376], [5.65, 3.385, 23.867], [5.945, 1.29, 19.672], [4.41, -0.148, 20.171], [10.62, -0.039, 17.762], [4.536, 1.635, 23.579], [1.809, 8.633, 23.377], [9.459, 3.384, 25.386], [5.645, -0.117, 23.861], [4.084, 2.819, 17.674], [7.465, 5.204, 17.788], [1.766, 3.385, 25.341], [4.291, -0.47, 18.001], [9.784, 5.135, 23.576], [6.095, 0.765, 16.127], [4.948, 8.618, 15.921], [4.454, -0.122, 14.558], [8.124, -0.841, 16.149], [2.994, 6.899, 21.384], [8.331, 7.1, 21.134], [8.496, 0.736, 12.693], [0.983, 5.558, 14.486], [6.525, 9.295, 17.74], [2.239, 1.526, 17.632], [9.918, 6.888, 12.731], [0.692, 5.405, 16.682], [3.561, 4.524, 20.223], [10.119, 3.406, 19.067], [1.17, 3.364, 17.432], [2.618, 1.556, 14.93], [0.778, 2.695, 11.558], [6.066, 6.744, 15.095], [8.448, 9.288, 18.919], [4.31, 6.877, 19.634], [0.227, 1.181, 12.771], [5.116, 6.127, 13.153], [6.674, 10.181, 13.87], [4.566, 2.278, 11.376], [0.987, 10.236, 14.46], [0.833, 5.327, 19.589], [0.326, 8.47, 15.58], [5.634, 3.012, 16.117], [0.549, 0.001, 21.692], [6.694, 4.89, 15.956]]}, "run_times": ["melt and quench of 2 cells with the learned potential PET-MAD, 64 runs (174 atoms): 2,160 to 6,438 s each on 4 vCPUs (AMD EPYC, Intel Xeon).", "r²SCAN relaxation in VASP, 128 runs (174 atoms): 1,332 to 7,507 s each on 16 vCPUs (AMD EPYC, Intel Xeon).", "HSE06 single point in VASP, 4 runs (174 atoms): 1,498 to 1,744 s each on 16 vCPUs (AMD EPYC)."]}